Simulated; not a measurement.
{"formula": "V12Ge3Sb", "space_group": "Pmmm", "property": "electric field gradients and quadrupole couplings", "method": {"name": "r²SCAN", "program": "dft", "known_error": "In our tests on 74 crystals, none a known magnet or with a U, 83 quadrupole couplings lay typically 10% from the measured ones, but small ones can be far off, and in four salts with nearly degenerate d orbitals Fe's Mössbauer splittings were mostly 1.6 to 3 times too large."}, "notes": ["The gradients are for atoms at rest. Vzz is the tensor's principal value of largest size. A coupling is the size of eQVzz/h, for the isotope's tabulated quadrupole moment Q (Stone, IAEA, INDC(NDS)-0833, 2021). A site's number counts its element's sites in the structure's order.", "Spin–orbit coupling is left out, which can move the gradients at and beside Sb. In our tests it moved some heavy elements' by next to nothing, and Bi's in Bi₂Se₃ by over half."], "caution": "Some of these results are doubtful; see the notes after them.", "structure": {"cell": {"a": 4.779, "b": 4.799, "c": 9.531}, "sites": [["V", "2i", 0.2553, 0, 0], ["V", "2j", 0.2405, 0, 0.5], ["V", "2r", 0, 0.5, 0.1242], ["V", "2r", 0, 0.5, 0.3675], ["V", "4v", 0.5, 0.2451, 0.2428], ["Ge", "1f", 0.5, 0.5, 0], ["Ge", "2q", 0, 0, 0.249], ["Sb", "1h", 0.5, 0.5, 0.5]], "relaxed_in": "r²SCAN", "starting_structure": "a calculated one from the Alexandria database"}, "values": {"sites": {"V1": {"Vzz_1e21_V_per_m2": -1.16, "asymmetry": 0.1, "isotope": "51V", "quadrupole_coupling_size_MHz": 1.46, "highest_NQR_line_MHz": 0.312}, "V2": {"Vzz_1e21_V_per_m2": 0.75, "asymmetry": 0.11, "isotope": "51V", "quadrupole_coupling_size_MHz": 0.94, "highest_NQR_line_MHz": 0.201}, "V3": {"Vzz_1e21_V_per_m2": 1.74, "asymmetry": 0.04, "isotope": "51V", "quadrupole_coupling_size_MHz": 2.19, "highest_NQR_line_MHz": 0.469}, "V4": {"Vzz_1e21_V_per_m2": 0.67, "asymmetry": 0.12, "isotope": "51V", "quadrupole_coupling_size_MHz": 0.838, "highest_NQR_line_MHz": 0.179}, "V5": {"Vzz_1e21_V_per_m2": 0.46, "asymmetry": 0.78, "isotope": "51V", "quadrupole_coupling_size_MHz": 0.58, "highest_NQR_line_MHz": 0.116}, "Ge1": {"Vzz_1e21_V_per_m2": -2.05, "asymmetry": 0.18, "isotope": "73Ge", "quadrupole_coupling_size_MHz": 9.73, "highest_NQR_line_MHz": 1.62}, "Ge2": {"Vzz_1e21_V_per_m2": 0.35, "asymmetry": 0.46, "isotope": "73Ge", "quadrupole_coupling_size_MHz": 1.66, "highest_NQR_line_MHz": 0.271}, "Sb": {"Vzz_1e21_V_per_m2": 2.53, "asymmetry": 0.25, "Vzz_axis": "along c", "isotope": "121Sb", "quadrupole_coupling_size_MHz": 33.2, "highest_NQR_line_MHz": 9.82}}}, "ground_state": {"method": "r²SCAN", "program": "dft", "energy_above_hull_meV_per_atom": 10, "magnetic_order": "ferrimagnetic", "kind_of_order_is_decided_in_this_method": false}, "notes_on_the_results": {"notes": ["By Löwdin's projections, Sb's p orbital along the axis of Vzz holds 1.26 electrons, and the two across it 1.27 each on average. These counts move charge from anions to cations, so they compare only between sites with like neighbours, and to about 0.03 electron. In our tests an imbalance of under 0.2 electron followed the gradient poorly.", "At V1, V2, V3, V4, V5, Ge1 and Ge2, a coarser mesh of k-points may change the gradient by up to a quarter, or by 0.04 × 10²¹ V/m² where it is small.", "The gradients are those of the magnetic state, whose order, uneven filling of the orbitals or slight distortion can give a site a gradient or an asymmetry that the structure's symmetry forbids. Where it makes a site's atoms differ, the largest is given. Vzz runs from −1.16 to −1.10 at V1. An NQR line leaves out the hyperfine field of that order, which would split it.", "The remaining notes are on the crystal's structure and ground state.", "The magnetic order is undecided, since the lowest states are too close to rank with confidence. DFT often gives a metal weak moments that the real one lacks, so this one's may not be real."]}, "run_times": {"this_property": ["r²SCAN single point with electric field gradients, 2 runs (16 atoms, spin-polarised): 5.7 min (448 k-points) and 11 min (900 k-points) on 16 vCPUs (AMD EPYC).", "r²SCAN single point (16 atoms, 448 k-points, spin-polarised): 6.2 min on 16 vCPUs (AMD EPYC).", "Together these used 6.0 vCPU-hours."]}}